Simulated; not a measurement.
{"formula": "EuMnSbF", "space_group": "P4/nmm", "property": "infrared spectrum", "method": {"name": "PBEsol+U (U = 8.8 eV on Eu and 3.9 eV on Mn), from the harmonic vibrations at Γ and the Born charges", "program": "dft", "known_error": "In our tests of r²SCAN on 200 measured infrared and Raman lines of 41 crystals, half of the frequencies were within 1.6% and nine in ten within 7%, soft ones worst, but no intensity was compared with a measurement; none of those tests was on a magnet or was in PBEsol+U."}, "notes": ["By symmetry, the optical modes are 2A1g + 2B1g + 4Eg, seen in Raman spectra alone; and 3A2u + 3Eu, seen in infrared spectra alone.", "Only a few kinds of bond are examined in naming a mode's motion, so it may also stretch others.", "The magnetic order has less symmetry than the atoms, and the modes are averaged over its domains, so any splitting that it causes is left out.", "The lines are at their harmonic, transverse frequencies. Stability away from Γ wasn't calculated. Intensities are areas, averaged over directions and for a mole of the formula as it's written. A relative one has the largest as 100, and is null where symmetry forbids the line. Brackets give the direction of the field that is absorbed. Only the main shares of the kinetic energy are given.", "The remaining notes are on the crystal's structure and ground state.", "r²SCAN can make the volume of a compound of divalent Eu 5% too small.", "r²SCAN puts europium's filled 4f states too high, so the real gap may be much wider than r²SCAN's.", "With spin–orbit coupling a gap in r²SCAN is usually too narrow, so it needn't be nearer the real one than the gap without.", "r²SCAN can choose the wrong magnetic order, or give one to a crystal that really has none."], "caution": "Some of these results are doubtful; see the notes after them.", "structure": {"origin_choice": 2, "cell": {"a": 4.276, "c": 9.355}, "sites": [["Eu", "2c", 0.25, 0.25, 0.3578], ["Mn", "2a", 0.75, 0.25, 0], ["Sb", "2c", 0.25, 0.25, 0.818], ["F", "2b", 0.75, 0.25, 0.5]], "relaxed_in": "r²SCAN", "starting_structure": "a measured one from the Crystallography Open Database"}, "values": {"infrared_active_lines": 6, "strongest_line_cm-1": 199, "its_intensity_km_per_mol": 321, "total_intensity_km_per_mol": 1044, "highest_polar_longitudinal_frequency_cm-1": 317, "lines": [{"frequency_cm-1": 64, "symmetry": "Eu (⊥ c)", "relative_intensity": 9, "raman_active": false, "kinetic_energy": "Eu 47%, Sb 28%, Mn 21%"}, {"frequency_cm-1": 68, "symmetry": "A2u (∥ c)", "relative_intensity": 16, "raman_active": false, "kinetic_energy": "Eu 52%, Sb 36%"}, {"frequency_cm-1": 74, "symmetry": "Eg", "relative_intensity": null, "raman_active": true, "kinetic_energy": "Eu 64%, Sb 31%"}, {"frequency_cm-1": 98, "symmetry": "Eg", "relative_intensity": null, "raman_active": true, "kinetic_energy": "Sb 54%, Eu 34%"}, {"frequency_cm-1": 105, "symmetry": "A1g", "relative_intensity": null, "raman_active": true, "kinetic_energy": "Eu 92%"}, {"frequency_cm-1": 135, "symmetry": "A1g", "relative_intensity": null, "raman_active": true, "kinetic_energy": "Sb 92%"}, {"frequency_cm-1": 153, "symmetry": "B1g", "relative_intensity": null, "raman_active": true, "kinetic_energy": "Mn 100%"}, {"frequency_cm-1": 168, "symmetry": "Eu (⊥ c)", "relative_intensity": 60, "raman_active": false, "kinetic_energy": "Mn 63%, Sb 36%"}, {"frequency_cm-1": 192, "symmetry": "Eg", "relative_intensity": null, "raman_active": true, "kinetic_energy": "Mn 85%"}, {"frequency_cm-1": 199, "symmetry": "Eu (⊥ c)", "relative_intensity": 100, "raman_active": false, "kinetic_energy": "F 91%", "motion": "stretches Eu–F"}, {"frequency_cm-1": 206, "symmetry": "A2u (∥ c)", "relative_intensity": 58, "raman_active": false, "kinetic_energy": "Mn 58%, F 25%, Sb 16%"}, {"frequency_cm-1": 210, "symmetry": "B1g", "relative_intensity": null, "raman_active": true, "kinetic_energy": "F 100%", "motion": "stretches Eu–F"}, {"frequency_cm-1": 247, "symmetry": "Eg", "relative_intensity": null, "raman_active": true, "kinetic_energy": "F 99%", "motion": "stretches Eu–F"}, {"frequency_cm-1": 250, "symmetry": "A2u (∥ c)", "relative_intensity": 82, "raman_active": false, "kinetic_energy": "F 69%", "motion": "stretches Eu–F"}]}, "ground_state": {"method": "r²SCAN", "program": "dft", "energy_above_hull_meV_per_atom": 0, "magnetic_order": "antiferromagnetic", "kind_of_order_is_decided_in_this_method": false}, "notes_on_the_results": {"notes": ["In r²SCAN the gap is under 0.3 eV, so the crystal was relaxed again in PBEsol+U, with a U of 8.8 eV on Eu and 3.9 eV on Mn. These results are for that crystal, and the structure that is given is the one from which it began. The new cell is 2.5% larger, and its gap on the k-mesh is 0.94 eV.", "The second strongest line, at 250 cm⁻¹, is 82% as strong as the strongest, so a small error could make them change places.", "The Born charges, as means over directions and each element's atoms, are 3.13 for Eu, 1.06 for Mn, −2.20 for Sb and −1.99 for F. A line's dipole needn't follow from the mean Born charges, since their principal values run from 0.44 to 1.37 for Mn, from −2.60 to −1.38 for Sb and from −2.77 to −1.61 for F.", "Spin–orbit coupling closes the gap in r²SCAN, so these values, which leave it out, may be far off.", "The remaining notes are on the crystal's structure and ground state.", "The magnetic order is undecided, since the lowest states are too close to rank with confidence.", "In its magnetic order, a distortion strains the crystal by up to 0.2%, which is averaged out in the structure that is given."]}, "run_times": {"this_property": ["r²SCAN+U single point, 6 runs (8 atoms, spin-polarised): from 12 s (36 k-points, light settings) to 50 s (256 k-points) on 4 vCPUs (AMD EPYC), summing to 2.5 min.", "r²SCAN+U search for the lowest filling of the orbitals, 2 runs (8 atoms, 18 k-points, spin-polarised, light settings): 25 to 35 s each on 4 vCPUs (AMD EPYC).", "r²SCAN+U relaxation (8 atoms, 100 k-points, spin-polarised, 6 steps): 21 s on 16 vCPUs (AMD EPYC).", "PBEsol+U single point, 2 runs (8 atoms, spin-polarised): 13 s (60 k-points) and 31 s (216 k-points) on 4 vCPUs (AMD EPYC).", "PBEsol+U relaxation (8 atoms, 100 k-points, spin-polarised, 6 steps): 36 s on 4 vCPUs (AMD EPYC).", "PBEsol+U single point with band energies (8 atoms, 216 k-points, bands at 152 k-points, spin-polarised): 24 s on 16 vCPUs (AMD EPYC).", "PBEsol+U single point with band energies (8 atoms, 216 k-points, bands at 15 k-points, spin-polarised): 31 s on 4 vCPUs (AMD EPYC).", "PBEsol+U DFPT Γ-point phonons, permittivity and Born charges with their ground state (8 atoms, 144 k-points, 500-point k-mesh for the density and further k-points of its own for the field's response, spin-polarised): 3.9 min on 16 vCPUs (AMD EPYC).", "Together these used 96 vCPU-minutes."]}}